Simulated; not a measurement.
{"formula": "C24H40CoN2Si2", "space_group": "P-1", "property": "electric field gradients and quadrupole couplings", "method": {"name": "r²SCAN+rVV10", "program": "dft", "known_error": "In our tests on 74 crystals, none a known magnet or with a U, 83 quadrupole couplings lay typically 10% from the measured ones, but small ones can be far off, and in four salts with nearly degenerate d orbitals Fe's Mössbauer splittings were mostly 1.6 to 3 times too large."}, "notes": ["The gradients are for atoms at rest. Vzz is the tensor's principal value of largest size. A coupling is the size of eQVzz/h, for the isotope's tabulated quadrupole moment Q (Stone, IAEA, INDC(NDS)-0833, 2021). A site's number counts its element's sites in the structure's order.", "The gradients are those of the magnetic state, whose order, uneven filling of the orbitals or slight distortion can give a site a gradient or an asymmetry that the structure's symmetry forbids. Where it makes a site's atoms differ, the largest is given. An NQR line leaves out the hyperfine field of that order, which would split it.", "Our tests had no ²H, and no ¹⁴N in a molecule. Where water or a CH₃, NH₃ or NH₄ group turns, a measured coupling is an average, and can be far smaller.", "The remaining notes are on the crystal's structure and ground state.", "Without a U, the gap in r²SCAN+rVV10 of a compound with moments on an open d shell can be several times too narrow.", "r²SCAN+rVV10 can choose the wrong magnetic order, or give one to a crystal that really has none."], "caution": "Some of these results are doubtful; see the notes after them.", "values": {"sites": {"N": {"Vzz_1e21_V_per_m2": -10.9, "asymmetry": 0.01, "isotope": "14N", "quadrupole_coupling_size_MHz": 5.37, "highest_NQR_line_MHz": 4.04}, "H1": {"Vzz_1e21_V_per_m2": 2.81, "asymmetry": 0.04, "isotope": "2H", "quadrupole_coupling_size_MHz": 0.194, "highest_NQR_line_MHz": 0.148}, "H2": {"Vzz_1e21_V_per_m2": 2.86, "asymmetry": 0.03, "isotope": "2H", "quadrupole_coupling_size_MHz": 0.198, "highest_NQR_line_MHz": 0.15}, "H3": {"Vzz_1e21_V_per_m2": 2.83, "asymmetry": 0.03, "isotope": "2H", "quadrupole_coupling_size_MHz": 0.196, "highest_NQR_line_MHz": 0.148}, "H4": {"Vzz_1e21_V_per_m2": 2.98, "asymmetry": 0.05, "isotope": "2H", "quadrupole_coupling_size_MHz": 0.206, "highest_NQR_line_MHz": 0.157}, "H5": {"Vzz_1e21_V_per_m2": 2.73, "asymmetry": 0.06, "isotope": "2H", "quadrupole_coupling_size_MHz": 0.188, "highest_NQR_line_MHz": 0.144}, "H6": {"Vzz_1e21_V_per_m2": 2.86, "asymmetry": 0.02, "isotope": "2H", "quadrupole_coupling_size_MHz": 0.197, "highest_NQR_line_MHz": 0.149}, "H7": {"Vzz_1e21_V_per_m2": 2.97, "asymmetry": 0.05, "isotope": "2H", "quadrupole_coupling_size_MHz": 0.205, "highest_NQR_line_MHz": 0.157}, "H8": {"Vzz_1e21_V_per_m2": 2.84, "asymmetry": 0.04, "isotope": "2H", "quadrupole_coupling_size_MHz": 0.196, "highest_NQR_line_MHz": 0.149}, "H9": {"Vzz_1e21_V_per_m2": 2.79, "asymmetry": 0.07, "isotope": "2H", "quadrupole_coupling_size_MHz": 0.192, "highest_NQR_line_MHz": 0.148}, "H10": {"Vzz_1e21_V_per_m2": 2.75, "asymmetry": 0.07, "isotope": "2H", "quadrupole_coupling_size_MHz": 0.19, "highest_NQR_line_MHz": 0.146}, "H11": {"Vzz_1e21_V_per_m2": 2.91, "asymmetry": 0.03, "isotope": "2H", "quadrupole_coupling_size_MHz": 0.201, "highest_NQR_line_MHz": 0.152}, "H12": {"Vzz_1e21_V_per_m2": 2.75, "asymmetry": 0.06, "isotope": "2H", "quadrupole_coupling_size_MHz": 0.19, "highest_NQR_line_MHz": 0.146}, "H13": {"Vzz_1e21_V_per_m2": 2.89, "asymmetry": 0.03, "isotope": "2H", "quadrupole_coupling_size_MHz": 0.199, "highest_NQR_line_MHz": 0.151}, "H14": {"Vzz_1e21_V_per_m2": 2.97, "asymmetry": 0.05, "isotope": "2H", "quadrupole_coupling_size_MHz": 0.205, "highest_NQR_line_MHz": 0.157}, "H15": {"Vzz_1e21_V_per_m2": 2.62, "asymmetry": 0.06, "isotope": "2H", "quadrupole_coupling_size_MHz": 0.181, "highest_NQR_line_MHz": 0.139}, "H16": {"Vzz_1e21_V_per_m2": 2.89, "asymmetry": 0.03, "isotope": "2H", "quadrupole_coupling_size_MHz": 0.2, "highest_NQR_line_MHz": 0.151}, "H17": {"Vzz_1e21_V_per_m2": 3.02, "asymmetry": 0.09, "isotope": "2H", "quadrupole_coupling_size_MHz": 0.209, "highest_NQR_line_MHz": 0.161}, "H18": {"Vzz_1e21_V_per_m2": 2.61, "asymmetry": 0.06, "isotope": "2H", "quadrupole_coupling_size_MHz": 0.18, "highest_NQR_line_MHz": 0.138}, "H19": {"Vzz_1e21_V_per_m2": 2.85, "asymmetry": 0.03, "isotope": "2H", "quadrupole_coupling_size_MHz": 0.197, "highest_NQR_line_MHz": 0.149}, "H20": {"Vzz_1e21_V_per_m2": 3.02, "asymmetry": 0.1, "isotope": "2H", "quadrupole_coupling_size_MHz": 0.209, "highest_NQR_line_MHz": 0.161}, "Co": {"Vzz_1e21_V_per_m2": -13.6, "asymmetry": 0.75, "Vzz_axis": "at 85° to its shortest bond (to C)", "isotope": "59Co", "quadrupole_coupling_size_MHz": 138, "highest_NQR_line_MHz": 27.8}, "Si": {"Vzz_1e21_V_per_m2": 1.37, "asymmetry": 0.38}, "C1": {"Vzz_1e21_V_per_m2": 2.22, "asymmetry": 0.08}, "C2": {"Vzz_1e21_V_per_m2": 2.24, "asymmetry": 0.25}, "C3": {"Vzz_1e21_V_per_m2": -1.11, "asymmetry": 0.14}, "C4": {"Vzz_1e21_V_per_m2": 2.44, "asymmetry": 0.86}, "C5": {"Vzz_1e21_V_per_m2": -1.13, "asymmetry": 0.45}, "C6": {"Vzz_1e21_V_per_m2": 1.71, "asymmetry": 0.06}, "C7": {"Vzz_1e21_V_per_m2": 2.16, "asymmetry": 0.14}, "C8": {"Vzz_1e21_V_per_m2": 2.81, "asymmetry": 0.17}, "C9": {"Vzz_1e21_V_per_m2": -2.56, "asymmetry": 0.39}, "C10": {"Vzz_1e21_V_per_m2": 2.33, "asymmetry": 0.15}, "C11": {"Vzz_1e21_V_per_m2": -1.3, "asymmetry": 0.1}, "C12": {"Vzz_1e21_V_per_m2": 0.9, "asymmetry": 0.61}}}, "structure": {"cell": {"a": 7.61, "b": 9.224, "c": 10.204, "alpha": 105.52, "beta": 109.3, "gamma": 103.06}, "sites": [["N", "2i", 0.2399, 0.14, 0.475], ["H", "2i", 0.0207, 0.7632, 0.6408], ["H", "2i", 0.0665, 0.6197, 0.3343], ["H", "2i", 0.0935, 0.5881, 0.1644], ["H", "2i", 0.1232, 0.0725, 0.7863], ["H", "2i", 0.1429, 0.9738, 0.5641], ["H", "2i", 0.1719, 0.6493, 0.6087], ["H", "2i", 0.2114, 0.3144, 0.0412], ["H", "2i", 0.2176, 0.5107, 0.2947], ["H", "2i", 0.2031, 0.895, 0.4133], ["H", "2i", 0.2414, 0.2629, 0.6778], ["H", "2i", 0.281, 0.8466, 0.7403], ["H", "2i", 0.2871, 0.3831, 0.5743], ["H", "2i", 0.3692, 0.5873, 0.0277], ["H", "2i", 0.3934, 1.0028, 0.1148], ["H", "2i", 0.3958, 0.0174, 0.5921], ["H", "2i", 0.408, 0.5482, 0.8623], ["H", "2i", 0.4337, 0.2904, 0.2645], ["H", "2i", 0.4773, 0.3202, 0.6726], ["H", "2i", 0.497, 0.7468, -0.0077], ["H", "2i", 0.5113, 0.3839, 0.4687], ["Co", "1a", 0, 0, 0], ["Si", "2i", 0.1339, 0.6593, 0.8424], ["C", "2i", 0.0234, 0.09, 0.8388], ["C", "2i", 0.07, 0.2183, 0.9751], ["C", "2i", 0.0803, 0.533, 0.2447], ["C", "2i", 0.0984, 0.8019, 0.9912], ["C", "2i", 0.153, 0.7368, 0.6946], ["C", "2i", 0.1778, 0.0099, 0.2177], ["C", "2i", 0.2462, 0.9497, 0.1068], ["C", "2i", 0.2459, 0.9992, 0.5132], ["C", "2i", 0.2886, 0.1515, 0.3565], ["C", "2i", 0.3165, 0.2843, 0.6065], ["C", "2i", 0.3737, 0.6324, 0.9398], ["C", "2i", 0.4184, 0.2838, 0.3645]], "relaxed_in": "r²SCAN+rVV10", "starting_structure": "a measured one from the Crystallography Open Database"}, "ground_state": {"method": "r²SCAN+rVV10", "program": "dft", "energy_above_hull_meV_per_atom": 182, "magnetic_order": "ferromagnetic", "kind_of_order_is_decided_in_this_method": false}, "notes_on_the_results": {"notes": ["By Löwdin's projections, Co's d orbitals hold 7.74 electrons, and dxy + dx²−y² − (dxz + dyz)/2 − dz² is −0.51, with z along the axis of Vzz. These counts move charge from anions to cations, so they compare only between sites with like neighbours, and to about 0.03 electron. A positive imbalance makes Vzz more positive, but uneven p orbitals, which aren't counted, often outweigh it.", "Where the asymmetry is near 1, Vzz's sign and axis say little.", "The remaining notes are on the crystal's structure and ground state.", "Its volume ends 6% smaller than in the measured structure from which it began. The calculation leaves out thermal and zero-point expansion.", "The magnetic order is undecided, since the lowest states are too close to rank with confidence. The spins lie 7.6 Å or more apart and hardly couple, so they would be paramagnetic at all but the lowest temperatures."]}, "run_times": {"this_property": ["r²SCAN+rVV10 single point with electric field gradients (69 atoms, 96 k-points, spin-polarised): 1.7 min on 16 vCPUs (AMD EPYC).", "r²SCAN+rVV10 single point (69 atoms, 96 k-points, spin-polarised): 2.3 min on 16 vCPUs (AMD EPYC).", "Together these used 64 vCPU-minutes."]}}